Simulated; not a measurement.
{"formula": "FeTaO4", "space_group": "P2/c", "property": "magnetocrystalline anisotropy and orbital moments", "method": {"name": "r²SCAN with spin–orbit coupling, in the projected form, by second variation", "program": "dft", "known_error": "On insulators with first-row d³ or high-spin d⁵ ions in our tests, it missed the measured anisotropy by up to 0.35 meV per magnetic atom. On eight of those in the DFT code, second variation missed by up to 0.13 meV, which was half of that crystal's measured value, and gave the wrong sign for one with a tiny anisotropy. r²SCAN has no unique form for spins that can tilt. On 60 random magnets with small cells, in the DFT code but with older PAW data and coarser k-meshes, the spin–orbit part in its multicollinear form, which we trust less, differed from the projected form's by a median of 21%, and had the other sign for 6. In the projected form, second variation came within 10% of self-consistent runs for 56 of the 58 of those that had both."}, "notes": ["With so heavy an element, second variation can be a third off a self-consistent result.", "The anisotropy is for 0 K, and includes the dipolar energy. We haven't tested the orbital moments against measurements.", "An element's sites are numbered as they come in the structure.", "The remaining notes are on the crystal's structure and ground state.", "In our tests on oxides, the gap in r²SCAN with a U missed measured ones by 0.5 eV on average, and was about as often too wide as too narrow.", "r²SCAN+U can choose the wrong magnetic order, or give one to a crystal that really has none."], "caution": "Some of these results are doubtful; see the notes after them.", "structure": {"cell": {"a": 4.654, "b": 5.629, "c": 5.013, "beta": 90.14}, "sites": [["Fe", "2e", 0, 0.165, 0.25], ["Ta", "2f", 0.5, 0.6782, 0.25], ["O", "4g", 0.2316, 0.1159, 0.9153], ["O", "4g", 0.2755, 0.3873, 0.4228]], "relaxed_in": "r²SCAN+U (U = 2.5 eV on Fe)", "starting_structure": "a calculated one from the Alexandria database"}, "values": {"anisotropy_constant_MJ_per_m3": 0.21, "anisotropy_energy_meV_per_magnetic_atom": 0.085, "easy_axis": "[−0.60 0 1]", "hard_axis": "[1 0 0.52]", "direction_is_clear_of_the_known_error": false, "orbital_moments_μB": {"spins along [−0.60 0 1]": {"Fe": 0.015}, "spins along b": {"Fe": 0.014}}}, "ground_state": {"method": "r²SCAN+U", "program": "dft", "energy_above_hull_meV_per_atom": 0, "magnetic_order": "antiferromagnetic"}, "notes_on_the_results": {"notes": ["In the calculated order, spins are parallel out to 4.53 Å, and opposed in all of the Fe–Fe pairs at 4.65 Å and in none at 5.01 Å. The real crystal's pattern can be another.", "Spin–orbit coupling is added to the collinear state by second variation. In r²SCAN the spin moments within atomic spheres are Fe ±3.93, O1 ±0.16, O2 ±0.09 μB. This calculation leaves out the U, so its moments and gap differ from the ground state's. Without spin–orbit coupling, and on a rough k-mesh, the gap is about 1.8 eV.", "The easiest direction comes out as [−0.60 0 1]. Spins along b cost 0.085 meV per magnetic atom more, and along [1 0 0.52], the hardest, 0.409. The barrier between the first two is K = 0.207 MJ/m³. In our tests on insulators semilocal functionals have missed by as much as this K, so which direction is easiest is in some doubt.", "In meV per magnetic atom, the energy along b less that along [−0.60 0 1] is made of +0.096 from spin–orbit coupling in second variation and −0.011 from the dipolar fields between the atoms (without a sample's shape). Half the change in each element's spin–orbit energy is Fe +0.065, Ta +0.039, O −0.007. That splits what two elements cause together equally between them, and would add up to the first part if second order were exact.", "Orbital moments are means over a site's atoms, projected on orthogonalised (Löwdin) atomic orbitals, in second variation, and positive where parallel to the atom's spin.", "The dipolar part is summed over the spin density of the run without spin–orbit coupling. It leaves out each atom's field on itself, taking an atom to be all the points that lie nearest to it. With touching spheres as the atoms, it would be −0.013 meV per magnetic atom, in place of −0.011.", "In its projected form, r²SCAN sees the spin density only along the direction that is being tested, so a tilt of the spins away from that direction has no exchange field.", "The finest k-mesh has 320 points, with a smearing of 0.05 eV. The directions are compared by their free energies at that smearing. The PAW data and the cutoff, of 594 eV, are the defaults of the DFT code."]}, "run_times": {"this_property": ["r²SCAN single point (24 atoms, 40 k-points, spin-polarised): 79 s on 4 vCPUs (Intel Xeon).", "NumPy and SciPy, dipolar sum over the spin density: 51 s on 4 vCPUs (Intel Xeon).", "r²SCAN single point with force-theorem magnetic anisotropy, continued from the converged state, 2 runs (24 atoms, 40 k-points, spin-polarised): 5.3 min and 16 min (320-point k-mesh for the non-self-consistent bands) on 4 vCPUs (Intel Xeon).", "Together these used 95 vCPU-minutes."]}}